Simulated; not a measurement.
{"material": "amorphous SiO₂/largely crystalline HfO₂ with an oxide layer of Yb", "family": "dipole layers between amorphous silica and largely crystalline hafnia", "design": {"dopant": "Yb", "codopant": null, "share": 50}, "added_cations_1e14_per_cm2": {"Yb": 7.26}, "method": "Learned potentials made this structure. NEP89 quenched the two films, and PET-MAD relaxed them, and then, with every mass set to 25 u, melted the middle of the stack at 5000 K, held it at 3200 K for 4.5 ps, cooled it to 1400 K in 9 ps and then to 100 K, and relaxed it. r²SCAN in VASP at 420 eV (PAW, Γ point, dipole correction) then relaxed it for up to 12 steps, towards 0.12 eV/Å. Atoms tagged 0 stayed where the potentials put them, and those tagged 2 moved as one body. A threshold shift is the vacuum step of a blank, which is the same stack with a layer of HfO₂, less this stack's. The learned potential is poor for open 4f shells, so it melted Lu in place of Yb, and only the DFT relaxation tells the two apart. There Yb is trivalent, with its 4f electrons held in the core, so their levels are left out of the gap. Our DFT code has no PAW file of Eu, Gd or Yb with 4f in the core, so VASP calculated these cells. The undoped ones are our DFT code's.", "check_against_measurements": "This method missed its check: for six elements, differences between mean shifts were 0.32 V off, where 0.25 was allowed and predicting no change gives 0.44. That supports a large change's direction, and not its size. The other quantities are unchecked. No measured shift was compared for Yb.", "limits": "There is no silicon channel, gate metal or fixed charge, and the layer was put at the interface by hand. The potentials have no explicit long-range electrostatics. PET-MAD's energies favour large dipoles more than r²SCAN's do, so it probably exaggerates differences between layers. The slab's free faces can set its gap. The melt's height is fixed by an assumed volume for each oxide, which the added thickness mostly repeats.", "note": "This is one small glass. Its step scatters from glass to glass by 0.6 to 1.2 V, depending on the layer, so only the mean of many is a prediction. A state's shares are of its weight inside VASP's PAW spheres, and another division would give other shares.", "zero_of_the_shifts": "The blank only adds HfO₂ to HfO₂, which should shift nothing, yet its vacuum step lies 0.26 ± 0.05 V from that of the stack with no layer, for an unknown cause. So the zero of these shifts is unsure by about that much, and those from the blank were mostly more negative than the measured ones.", "threshold_shift_of_all_cells_V": {"mean": -0.272, "standard_error": 0.088, "cells": 127, "mean_from_the_stack_with_no_layer": -0.004}, "r2SCAN": {"vacuum_step_hafnia_less_silica_eV": -0.136, "slab_gap_eV": 3.644, "highest_filled_state_shares": {"O": 0.92, "Si": 0.0, "Hf": 0.08, "Yb": 0.0}, "lowest_empty_state_shares": {"O": 0.26, "Si": 0.07, "Hf": 0.34, "Yb": 0.33}, "threshold_shift_V": -0.83, "largest_force_left_eV_per_angstrom": 0.134, "dopants": {"Yb": {"effective_coordination_number": 4.93, "oxygen_bond_angstrom": 2.199, "share_of_its_oxygens_on_Si": 0.45, "share_of_its_oxygens_on_Hf": 0.66}}, "Si_O_Si_bridges": 41, "oxygens_on_one_Si": 14, "O_O_bonds": 0}, "HSE06_on_that_structure": {"slab_gap_eV": 4.613}, "structure_from_the_learned_potentials": {"cell_angstrom": [10.5, 10.5, 29.0], "elements": "O Si Si Si O O O Si O O O O O O O Si O O Si Si O O Si O O Si O O Si O Si O Si O Si O O O Si O O O O O Si Si O O O Si O O O O Si O O Si O O O O O Si O Si O Si Si Si O O O O Hf O O O Hf Hf O Hf O Hf Hf O O Hf O O O O Hf O O O O Hf Hf O O O Hf O O Hf O O O O Hf O Hf Hf O O Hf Hf Hf O O O O O O O O O Hf O O Hf Hf Hf Hf O O O O Hf O O O O O O O O O O Yb Yb Yb O O Yb Yb O O Yb O Yb Yb O", "tags": "00010101100101010011101101110001011110000001000010010101011110101100010112121211111222221212111212222222112122211212121121221211112122121122211111111111111111111111", "positions_angstrom": [[7.743, 0.365, 5.518], [9.655, 6.299, 8.137], [7.18, 1.645, 6.394], [8.384, 6.728, 10.918], [1.966, 5.513, 5.72], [2.492, 4.232, 9.49], [10.245, 7.582, 7.352], [2.732, 9.14, 10.16], [0.145, 4.155, 11.355], [6.762, 8.245, 5.324], [7.498, 1.3, 7.972], [10.431, 9.771, 12.793], [8.402, 5.485, 7.487], [8.201, 0.676, 12.364], [0.429, 5.288, 8.059], [3.18, 3.654, 15.317], [3.124, 0.401, 6.745], [3.268, 7.054, 7.483], [1.98, 6.946, 12.184], [1.73, 4.137, 10.918], [6.906, 6.382, 10.447], [9.973, 4.476, 5.767], [5.409, 5.926, 10.965], [2.006, 7.837, 10.827], [5.882, 6.712, 7.311], [9.839, 8.273, 12.766], [5.84, 1.118, 11.174], [7.412, 9.985, 10.022], [1.796, 0.036, 7.615], [5.55, 1.588, 6.194], [4.544, 6.226, 8.069], [2.108, 0.015, 10.827], [3.195, 3.532, 8.161], [9.384, 6.537, 9.688], [9.51, 4.366, 12.521], [9.962, 1.636, 13.841], [8.664, 5.75, 12.218], [1.057, 1.199, 8.509], [6.973, 10.341, 8.52], [4.412, 6.795, 5.185], [4.245, 4.676, 7.687], [9.366, 8.758, 5.333], [4.045, 2.17, 8.27], [5.26, 4.354, 11.459], [7.913, 9.271, 5.913], [8.308, 4.665, 6.089], [7.144, 5.593, 5.286], [2.264, 9.379, 8.66], [2.115, 2.492, 11.049], [2.872, 6.86, 5.905], [5.365, 10.351, 8.162], [4.527, 6.325, 9.674], [7.734, 9.245, 7.562], [4.262, 9.09, 10.528], [6.051, 6.814, 5.7], [10.344, 1.264, 11.028], [7.751, 3.126, 6.063], [9.823, 0.751, 12.485], [2.299, 2.928, 14.156], [6.555, 9.378, 12.567], [2.912, 7.578, 13.344], [1.903, 3.441, 7.149], [8.817, 8.175, 11.509], [0.908, 4.65, 6.626], [9.988, 4.627, 14.098], [6.963, 0.042, 11.479], [0.64, 10.018, 6.644], [0.274, 8.526, 6.152], [4.538, 0.976, 7.312], [1.258, 1.244, 10.236], [1.712, 7.989, 5.515], [3.101, 2.582, 19.118], [7.379, 4.306, 14.97], [2.196, 5.818, 21.994], [7.049, 8.894, 14.636], [10.169, 2.323, 21.788], [7.889, 8.769, 16.408], [2.196, 9.319, 21.997], [1.991, 0.776, 18.546], [4.966, 5.936, 19.629], [9.024, 10.428, 18.704], [10.004, 5.74, 19.688], [8.522, 6.102, 16.789], [3.662, 9.317, 23.394], [6.326, 0.574, 22.292], [7.442, 2.326, 21.995], [4.914, 5.824, 21.81], [6.326, 7.572, 22.293], [3.757, 7.769, 19.5], [4.957, 0.571, 23.767], [1.277, 9.317, 18.215], [7.772, 4.074, 23.811], [10.255, 9.307, 19.657], [8.997, 7.607, 19.247], [0.876, 4.215, 20.093], [7.439, 9.324, 21.998], [3.904, 0.22, 18.77], [3.662, 2.317, 23.394], [8.919, 2.323, 23.375], [10.211, 7.573, 23.742], [7.771, 0.576, 23.81], [10.167, 5.822, 21.787], [3.661, 5.818, 23.392], [4.914, 9.323, 21.811], [0.897, 7.52, 20.157], [8.517, 6.02, 14.908], [2.514, 7.567, 23.811], [6.992, 0.509, 15.094], [2.514, 4.068, 23.81], [4.957, 7.569, 23.768], [1.082, 0.568, 22.275], [5.72, 4.068, 20.043], [2.134, 7.346, 18.361], [1.082, 4.068, 22.273], [0.977, 0.486, 20.166], [2.514, 0.567, 23.815], [7.828, 2.31, 14.313], [8.919, 5.822, 23.375], [1.858, 4.014, 18.351], [8.595, 4.583, 19.084], [10.212, 4.069, 23.743], [6.257, 7.546, 20.092], [10.21, 0.572, 23.743], [4.957, 4.071, 23.769], [0.737, 5.839, 18.076], [4.915, 2.324, 21.812], [6.064, 0.576, 20.229], [6.272, 9.292, 18.119], [5.058, 9.333, 19.681], [3.279, 5.415, 18.682], [2.197, 2.316, 21.997], [7.43, 7.576, 18.039], [1.081, 7.569, 22.273], [8.918, 9.322, 23.375], [5.062, 2.193, 19.547], [7.441, 5.823, 21.996], [4.126, 4.915, 14.788], [6.372, 2.218, 17.994], [7.772, 7.572, 23.809], [6.326, 4.073, 22.293], [10.167, 9.322, 21.788], [4.031, 2.524, 16.097], [8.676, 2.454, 16.16], [1.054, 2.165, 17.419], [5.048, 9.038, 14.856], [2.869, 7.571, 16.597], [1.995, 4.301, 16.258], [6.62, 6.807, 14.64], [0.459, 7.111, 12.73], [6.128, 5.974, 17.94], [4.443, 9.02, 12.583], [4.379, 2.205, 12.032], [7.595, 0.481, 17.387], [8.957, 7.956, 14.096], [5.752, 2.563, 13.747], [4.817, 0.928, 14.993], [4.063, 7.091, 15.111], [2.313, 5.368, 11.83], [3.921, 0.503, 13.191], [7.428, 4.105, 17.493], [5.174, 6.704, 12.362], [5.827, 4.84, 13.55], [0.455, 2.882, 15.391], [8.331, 3.289, 12.571]]}, "structure_after_r2SCAN": {"cell_angstrom": [10.5, 10.5, 29.0], "elements": "O Si Si Si O O O Si O O O O O O O Si O O Si Si O O Si O O Si O O Si O Si O Si O Si O O O Si O O O O O Si Si O O O Si O O O O Si O O Si O O O O O Si O Si O Si Si Si O O O O Hf O O O Hf Hf O Hf O Hf Hf O O Hf O O O O Hf O O O O Hf Hf O O O Hf O O Hf O O O O Hf O Hf Hf O O Hf Hf Hf O O O O O O O O O Hf O O Hf Hf Hf Hf O O O O Hf O O O O O O O O O O Yb Yb Yb O O Yb Yb O O Yb O Yb Yb O", "tags": "00010101100101010011101101110001011110000001000010010101011110101100010112121211111222221212111212222222112122211212121121221211112122121122211111111111111111111111", "positions_angstrom": [[7.743, 0.365, 5.518], [9.655, 6.299, 8.137], [7.18, 1.645, 6.394], [8.356, 6.71, 10.896], [1.966, 5.513, 5.72], [2.489, 4.21, 9.48], [10.245, 7.582, 7.352], [2.73, 9.119, 10.154], [0.105, 4.14, 11.262], [6.762, 8.245, 5.324], [7.498, 1.3, 7.972], [10.425, 9.752, 12.695], [8.402, 5.485, 7.487], [8.193, 0.722, 12.333], [0.429, 5.288, 8.059], [3.307, 3.615, 15.101], [3.124, 0.401, 6.745], [3.268, 7.054, 7.483], [2.002, 6.929, 12.113], [1.707, 4.117, 10.892], [6.888, 6.34, 10.428], [9.973, 4.476, 5.767], [5.388, 5.896, 10.977], [1.986, 7.796, 10.738], [5.882, 6.712, 7.311], [9.863, 8.242, 12.684], [5.7, 1.064, 11.319], [7.383, 10.05, 10.034], [1.796, 0.036, 7.615], [5.55, 1.588, 6.194], [4.544, 6.226, 8.069], [2.106, 0.001, 10.826], [3.195, 3.532, 8.161], [9.371, 6.52, 9.679], [9.502, 4.34, 12.454], [10.067, 1.669, 13.655], [8.657, 5.738, 12.199], [1.057, 1.199, 8.509], [6.973, 10.341, 8.52], [4.412, 6.795, 5.185], [4.245, 4.676, 7.687], [9.366, 8.758, 5.333], [4.045, 2.17, 8.27], [5.252, 4.324, 11.457], [7.913, 9.271, 5.913], [8.308, 4.665, 6.089], [7.144, 5.593, 5.286], [2.264, 9.379, 8.66], [2.063, 2.47, 11.022], [2.872, 6.86, 5.905], [5.365, 10.351, 8.162], [4.52, 6.318, 9.676], [7.734, 9.245, 7.562], [4.254, 9.063, 10.536], [6.051, 6.814, 5.7], [10.297, 1.213, 10.901], [7.751, 3.126, 6.063], [9.823, 0.725, 12.37], [2.632, 2.964, 13.773], [6.607, 9.351, 12.553], [2.956, 7.58, 13.236], [1.903, 3.441, 7.149], [8.796, 8.16, 11.461], [0.908, 4.65, 6.626], [10.074, 4.569, 13.993], [6.916, 0.073, 11.503], [0.64, 10.018, 6.644], [0.274, 8.526, 6.152], [4.538, 0.976, 7.312], [1.255, 1.223, 10.209], [1.712, 7.989, 5.515], [3.256, 2.526, 18.889], [7.538, 4.241, 14.984], [2.415, 5.776, 21.696], [7.159, 8.818, 14.566], [10.388, 2.281, 21.49], [8.11, 8.732, 16.278], [2.416, 9.277, 21.699], [2.182, 0.739, 18.277], [5.121, 5.914, 19.36], [9.235, 10.349, 18.517], [10.199, 5.699, 19.422], [8.695, 6.07, 16.719], [3.882, 9.275, 23.096], [6.546, 0.532, 21.994], [7.661, 2.283, 21.697], [5.134, 5.781, 21.512], [6.546, 7.53, 21.995], [3.958, 7.718, 19.202], [5.177, 0.529, 23.469], [1.494, 9.277, 17.946], [7.992, 4.032, 23.513], [10.502, 9.241, 19.4], [9.209, 7.564, 19.059], [1.09, 4.183, 19.812], [7.659, 9.282, 21.7], [4.104, 0.19, 18.451], [3.882, 2.275, 23.096], [9.138, 2.28, 23.077], [10.431, 7.531, 23.444], [7.99, 0.533, 23.512], [10.387, 5.78, 21.489], [3.881, 5.775, 23.094], [5.133, 9.281, 21.513], [1.128, 7.465, 19.874], [8.655, 5.976, 14.856], [2.734, 7.525, 23.513], [7.152, 0.428, 15.016], [2.734, 4.026, 23.512], [5.177, 7.527, 23.47], [1.302, 0.526, 21.977], [5.924, 4.022, 19.648], [2.316, 7.28, 18.096], [1.302, 4.025, 21.975], [1.214, 0.423, 19.895], [2.733, 0.525, 23.517], [7.908, 2.242, 14.256], [9.138, 5.779, 23.077], [2.044, 3.966, 18.09], [8.769, 4.52, 18.936], [10.432, 4.027, 23.445], [6.441, 7.523, 19.819], [10.429, 0.53, 23.445], [5.177, 4.029, 23.471], [0.923, 5.779, 17.813], [5.134, 2.282, 21.514], [6.246, 0.538, 19.931], [6.437, 9.268, 17.88], [5.217, 9.303, 19.408], [3.47, 5.357, 18.384], [2.416, 2.274, 21.699], [7.622, 7.563, 17.889], [1.301, 7.526, 21.975], [9.138, 9.28, 23.077], [5.208, 2.133, 19.269], [7.661, 5.781, 21.698], [4.354, 4.822, 14.711], [6.458, 2.144, 17.664], [7.992, 7.53, 23.511], [6.546, 4.031, 21.995], [10.387, 9.28, 21.49], [3.963, 2.443, 16.008], [8.924, 2.331, 16.007], [1.203, 2.127, 17.21], [5.184, 8.953, 14.819], [2.985, 7.495, 16.324], [2.045, 4.241, 15.945], [6.769, 6.726, 14.576], [0.477, 7.083, 12.638], [6.276, 5.992, 17.702], [4.478, 9.075, 12.587], [4.214, 2.198, 12.239], [7.803, 0.426, 17.236], [9.038, 7.904, 14.03], [5.842, 2.497, 13.817], [4.966, 0.846, 15.107], [4.244, 6.983, 14.908], [2.296, 5.344, 11.79], [3.924, 0.455, 13.381], [7.469, 4.116, 17.433], [5.222, 6.671, 12.393], [6.072, 4.74, 13.466], [0.503, 2.813, 15.258], [8.266, 3.322, 12.538]]}, "run_times": ["melt and quench of 2 cells with the learned potential PET-MAD, 64 runs (164 atoms): 2,050 to 5,884 s each on 4 vCPUs (AMD EPYC, Intel Xeon).", "r²SCAN relaxation in VASP, 128 runs (164 atoms): 921 to 14,231 s each on 16 vCPUs (AMD EPYC, Intel Xeon).", "HSE06 single point in VASP, 4 runs (164 atoms): 1,206 to 1,840 s each on 16 vCPUs (AMD EPYC)."]}